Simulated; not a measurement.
{"formula": "MgMnTeO6", "space_group": "P312", "property": "lattice thermal conductivity", "of": {"temperature_K": 300}, "method": {"name": "the phonons' Boltzmann equation with three-phonon, four-phonon and isotope scattering but none by spins, and wave-like tunnelling between branches, on forces from r²SCAN+U", "program": "The DFT code, phono3py 4.13 and FourPhonon 1.3, with our own scripts for the force constants", "known_error": "In our test of r²SCAN near 300 K on 44 crystals that are bonded in three dimensions, it lay typically 13% above single crystals' measured values and 50% above polycrystals', and one in ten was off by a factor of 2. None of those was a metal or a magnet, or held hydrogen."}, "notes": ["The conductivity is a mean over directions, for the perfect lattice as it is at 0 K, whether or not that survives to this temperature.", "The force constants were fitted to the forces in 78 randomly displaced supercells, with Born charges found by perturbation theory with PBEsol+U, on the crystal as relaxed in that, with a U of 3.9 eV on Mn.", "The strongest bonds set the cubic forces' share, which says little of a loosely held atom.", "The carriers' medians are weighted by the heat that each mode carries, and that of the free path needn't be the product of the other two. These medians follow whichever modes still carry the heat, so more scattering can raise them.", "The carriers' speed along a direction is only its part that way, and the figures that name no direction are of the mean.", "Branches are counted from the lowest at each wavevector.", "The phonons' mesh has 1,331 wavevectors, and a listed mode's share of the heat is that of all its equivalent wavevectors together. The modes nearest Γ also stand for the longer waves that the mesh misses, so their shares, and those of the lowest frequencies, depend on the mesh.", "Tunnelling between branches is in the conductivity, and is left out of the shares of the heat and of the medians.", "The grains' walls are taken to scatter every phonon. The values by axis within one grain include tunnelling.", "The crystal is taken as perfectly ordered, and any mixing of its elements on one kind of site, as in a solid solution, would usually lower the conductivity, and greatly if their masses differ widely.", "The heat capacity and the diffusivity too are the vibrations' alone.", "Wavevectors q are in the reciprocal axes of the conventional cell.", "The values leave out spin–orbit coupling.", "The remaining notes are on the crystal's structure and ground state.", "In our tests on oxides, the gap in r²SCAN with a U missed measured ones by 0.5 eV on average, and was about as often too wide as too narrow.", "r²SCAN+U can choose the wrong magnetic order, or give one to a crystal that really has none."], "values": {"conductivity_W_per_m_K": 13, "conductivity_by_axis_W_per_m_K": {"a": 17, "b": 17, "c": 6.8}, "isotopically_pure_conductivity_W_per_m_K": 14, "conductivity_in_100_nm_grains_W_per_m_K": 8.3, "conductivity_by_axis_within_one_100_nm_grain_W_per_m_K": {"a": 10, "b": 10, "c": 4.5}, "frequency_below_which_heat_is_carried_in_100_nm_grains_cm-1": {"50%": 115, "90%": 271}, "percent_of_heat_by_the_lowest_three_branches_in_100_nm_grains": 81, "lattice_thermal_diffusivity_mm2_per_s": 5.0, "isochoric_heat_capacity_MJ_per_m3_K": 2.7, "heat_carriers": {"median_free_path_nm": 50, "median_speed_km_per_s": 3.7, "median_lifetime_ps": 11, "percent_of_heat_capacity_that_carries_half_the_heat": 1.3}, "heat_carriers_along_the_best_direction": {"median_speed_km_per_s": 3.1, "median_lifetime_ps": 11, "percent_of_heat_capacity_that_carries_half_the_heat": 0.8}, "heat_carriers_along_the_worst_direction": {"median_speed_km_per_s": 2.2, "median_lifetime_ps": 13, "percent_of_heat_capacity_that_carries_half_the_heat": 0.64}, "frequency_below_which_heat_is_carried_cm-1": {"50%": 99, "90%": 190}, "percent_of_heat_by_frequency_cm-1": {"0 to 50": 12, "50 to 100": 38, "100 to 150": 28, "150 to 200": 14, "200 to 250": 1, "250 to 300": 3, "over 300": 5}, "percent_of_heat_by_branch": {"1": 15, "2": 32, "3": 40, "4": 4, "5": 0, "6": 0, "7 to 27": 7}, "modes_that_carry_the_most_heat": [{"branch": 3, "at": "q = (1/11, 0, 0)", "equivalent_wavevectors": 6, "frequency_cm-1": 55, "speed_km_per_s": 7.7, "lifetime_ps": 41, "percent_of_heat": 6.4}, {"branch": 2, "at": "q = (1/11, 0, 0)", "equivalent_wavevectors": 6, "frequency_cm-1": 31, "speed_km_per_s": 4.3, "lifetime_ps": 110, "percent_of_heat": 5.2}, {"branch": 3, "at": "q = (1/11, 0, 1/11)", "equivalent_wavevectors": 12, "frequency_cm-1": 63, "speed_km_per_s": 6.8, "lifetime_ps": 14, "percent_of_heat": 2.9}, {"branch": 2, "at": "q = (1/11, 1/11, 1/11)", "equivalent_wavevectors": 6, "frequency_cm-1": 59, "speed_km_per_s": 4.0, "lifetime_ps": 73, "percent_of_heat": 2.2}, {"branch": 1, "at": "q = (1/11, 0, 1/11)", "equivalent_wavevectors": 12, "frequency_cm-1": 37, "speed_km_per_s": 3.8, "lifetime_ps": 30, "percent_of_heat": 2.0}, {"branch": 3, "at": "q = (1/11, 1/11, 0)", "equivalent_wavevectors": 6, "frequency_cm-1": 94, "speed_km_per_s": 7.2, "lifetime_ps": 18, "percent_of_heat": 1.9}, {"branch": 3, "at": "q = (2/11, 0, 1/11)", "equivalent_wavevectors": 12, "frequency_cm-1": 111, "speed_km_per_s": 6.8, "lifetime_ps": 10, "percent_of_heat": 1.7}, {"branch": 3, "at": "q = (0, 0, 1/11)", "equivalent_wavevectors": 2, "frequency_cm-1": 38, "speed_km_per_s": 5.5, "lifetime_ps": 59, "percent_of_heat": 1.7}], "heat_capacity_weighted_anharmonic_linewidth_percent_of_frequency": 0.99, "cubic_forces_at_classical_thermal_displacements_percent_of_harmonic": 13, "four_phonon_percent_of_heat_carrying_phonons_scattering": 4, "tunnelling_percent_of_conductivity": 2}, "structure": {"cell": {"a": 4.97, "c": 4.535}, "sites": [["Mg", "1a", 0, 0, 0], ["Mn", "1d", "1/3", "2/3", 0.5], ["Te", "1f", "2/3", "1/3", 0.5], ["O", "6l", 0.0035, 0.3578, 0.7298]], "relaxed_in": "r²SCAN+U (U = 1.7 eV on Mn)", "starting_structure": "a calculated one, made by putting other elements into a structure from the Materials Project or the Crystallography Open Database and relaxing it with the learned potential PET-OMat"}, "ground_state": {"method": "r²SCAN+U", "program": "dft", "energy_above_hull_meV_per_atom": 0, "magnetic_order": "antiferromagnetic"}, "notes_on_the_results": {"notes": ["The forces are those of the antiferromagnetic state that was calculated, at 0 K. Its spins then have less symmetry than the crystal, so the fit averages the force constants over their domains, and misses the harmonic forces by 0.9%. Heat that the spins carry is left out, and so is their scattering of phonons. That scattering would lower the lattice's part, above all where the spins are disordered. In our test at 300 K, MnF₂, MnO and MnTe, and NiO and Fe₂O₃ with a U, came out at 0.7 to 1.4 times their measured conductivities, but Cr₂O₃ at 3.4 times.", "The conductivity would be 4% higher without four-phonon scattering, and unchanged in the relaxation-time approximation.", "Our own correction for the longest sound waves, which phono3py's mesh samples poorly, gives 10% of the conductivity.", "By the fitted force constants, the lowest optical mode at Γ is 187 cm⁻¹, moving the atoms mostly along c, with 44% of its kinetic energy on Mn, 40% on Te and 15% on O; and the lowest mode of the waves that double the cell, at A, is 86 cm⁻¹, moving the atoms mostly perpendicular to c, with 49% of its kinetic energy on Te, 31% on O and 20% on Mn. A mode can be low because its atoms are heavy, so these shares needn't show which atom is held most loosely.", "A separate calculation of its harmonic spectrum, by frozen waves, found no imaginary mode at its own wavevectors."]}, "run_times": {"this_property": ["Drawing of randomly displaced supercells: 3 s on 4 vCPUs (AMD EPYC).", "r²SCAN+U single point, 80 runs (spin-polarised): from 11 s (72 atoms, 4 k-points) to 61 s (90 atoms, 2×2×2 k-mesh) on 16 vCPUs, summing to 28 min.", "r²SCAN+U single point, 2 runs (54 atoms, 4 k-points, spin-polarised): 24 s each on 4 vCPUs (AMD EPYC).", "PBEsol+U single point (18 atoms, 45 k-points, spin-polarised): 11 s on 4 vCPUs (AMD EPYC).", "PBEsol+U single point (18 atoms, 196 k-points, spin-polarised): 15 s on 16 vCPUs (AMD EPYC).", "PBEsol+U relaxation (18 atoms, 45 k-points, spin-polarised, 6 steps): 8 s on 16 vCPUs (AMD EPYC).", "PBEsol+U single point with band energies, 3 runs (18 atoms, 196 k-points, spin-polarised): from 17 s (bands at 41 k-points) to 23 s (bands at 107 k-points) on 16 vCPUs (AMD EPYC), summing to 59 s.", "PBEsol+U DFPT permittivity and Born charges with their ground state (18 atoms, 90 k-points, further k-points of its own for the field's response, spin-polarised): 41 s on 16 vCPUs (AMD EPYC).", "phono3py and FourPhonon, phonon Boltzmann transport with three-phonon scattering and randomly sampled four-phonon processes, after a fit of force constants to given forces (9 atoms, 1,331 three-phonon q-points): 4.1 min on 16 vCPUs (AMD EPYC).", "Together these used 9.2 vCPU-hours."]}}